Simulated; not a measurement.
{"material": "amorphous Ge₂₈La₂₆Nb₂₆Pb₂₀ oxide", "family": "optical oxide films and glasses", "design": {"base": "Ge", "second": "La", "second_percent": 26, "third": "Nb", "third_percent": 26, "fourth": "Pb", "fourth_percent": 20}, "nominal_atomic_percent": {"Ge": 10.0, "La": 9.29, "Nb": 9.29, "O": 64.29, "Pb": 7.14}, "method": "The learned potential PET-MAD-S 1.6 cooled 6 melts of about 98 atoms (starting temperature 3900 to 4400 K) at 86 to 96 K/ps, with its pressure corrected to DFT's, to 45% of their starting temperature, and then to 300 K in a few ps. r²SCAN+rVV10 then relaxed each glass's atoms and volume at 0 K. Springs kept the hot anions from pairing. So fast a quench leaves more disorder than a real glass has, and the composition may really crystallise or unmix. VASP then calculated the cells in r²SCAN+rVV10 at one k-point, without spin. A cell counts as relaxed if no force is over 0.15 eV/Å. A learned potential proposes how the ions follow a strain or a field, and directions in which it slides are pinned. That can leave one cell's modulus a fifth too high. The moduli are Voigt's averages, an upper bound. Neighbours are counted within 1.32 times the cation's usual distance to its three nearest anions, and their means are over the cations. The mean bond length averages each kind of bond's median. The formation energy is from the elements' crystals and molecules, whose runs had their own cutoff and k-meshes, with no correction. The electrons' responses are plain r²SCAN's. The spectrum is of independent electrons on a finer mesh, with the empty bands raised by HSE06's shift. Tauc's line is fitted where α is 30,000 to 200,000 per cm, and no gap is given where it ends well below the cells' lowest transitions. The index is at 633 nm, from ε∞ in a finite field, with that spectrum's dispersion.", "check_against_measurements": {"summary": "Against measurements on dense films and bulk glasses of oxides and oxynitrides, this method's mean error, and its root-mean-square error in a change, were: density 1% low and 5% (45 cases); Young's modulus 18% low and 21% (29 cases); index 1% high and 3% (34 cases); dielectric constant κ 3% low and 37% (76 cases); Tauc gap 13% low and 23% (31 cases, and 1 with no value). Over amorphous materials of all sorts, they were 1% high and 2% for 50 bond lengths, and 1% high and 13% for 53 coordination numbers. No formation energy or thermal conductivity was compared.", "properties": {"density": {"bar": "met", "least_change_taken_as_resolved": "12%"}, "Young's modulus": {"bar": "missed, with an error in a change of 21% (23% among films), against a bar of 11% and 64% for predicting no change", "least_change_taken_as_resolved": "26%"}, "refractive index": {"bar": "missed, with an error in a change of 4.1% among films, against a bar of 3.5% and 19% for predicting no change", "least_change_taken_as_resolved": "7%"}, "dielectric constant κ": {"bar": "missed, with an error in a change of 37% (45% among films), against a bar of 15% and 90% for predicting no change", "least_change_taken_as_resolved": "57%"}, "Tauc gap": {"bar": "missed, with an error in a change of 23%, against a bar of 9% and 39% for predicting no change", "least_change_taken_as_resolved": "26%"}, "mean bond length": {"bar": "missed, with an error in a change of 2.7% among films, against a bar of 2% and 22% for predicting no change", "least_change_taken_as_resolved": "4%"}, "mean coordination number": {"bar": "missed, with an error in a change of 13% (15% among films), against a bar of 10% and 69% for predicting no change", "least_change_taken_as_resolved": "17%"}}}, "density_g_per_cm3": {"mean": 5.873, "standard_error": 0.087, "cells": 6}, "youngs_modulus_gpa": {"mean": 65.171, "standard_error": 5.46, "cells": 5}, "refractive_index": {"mean": 2.079, "standard_error": 0.023, "cells": 4}, "static_dielectric_constant": {"mean": 19.24, "standard_error": 0.867, "cells": 4}, "tauc_gap_ev": {"mean": 4.121, "standard_error": 0.061, "cells": 4}, "mean_coordination": {"mean": 5.687, "standard_error": 0.086, "cells": 6}, "mean_bond_length_angstrom": {"mean": 2.216, "standard_error": 0.008, "cells": 6}, "formation_energy_ev_per_atom": {"mean": -2.589, "standard_error": 0.012, "cells": 6}, "reuss_lower_bound_on_youngs_modulus_gpa": 55.049, "neighbours": {"Ge": {"O": {"number": 4.22, "median_distance_angstrom": 1.769}}, "La": {"O": {"number": 7.618, "median_distance_angstrom": 2.513}}, "Nb": {"O": {"number": 5.382, "median_distance_angstrom": 1.949}}, "O": {"Ge": {"number": 0.655, "median_distance_angstrom": 1.769}, "La": {"number": 1.103, "median_distance_angstrom": 2.513}, "Nb": {"number": 0.779, "median_distance_angstrom": 1.949}, "Pb": {"number": 0.621, "median_distance_angstrom": 2.495}}, "Pb": {"O": {"number": 5.619, "median_distance_angstrom": 2.495}}}, "spectrum": {"note": "Near and below the gap it includes the defect states that so fast a quench leaves.", "photon_energy_ev": [3.1, 3.6, 4.1, 4.6, 5.1, 5.6, 6.1, 6.6, 7.1], "epsilon_2": [0.0, 0.001, 0.065, 0.336, 1.274, 2.47, 3.913, 4.549, 4.78]}, "notes_on_the_results": {"remarks": ["Cell 1 gave no elastic constants. They came out unstable, which this method's noise can cause.", "HSE06's highest filled and lowest empty levels at Γ, which may be a defect's, lie 4.05, 4.18, 4.11, 3.66 eV apart in the cells. It puts the six levels on each side of the gap 0.93 eV further apart, on average, than r²SCAN does.", "Tauc's line is fitted to the cells' mean r²SCAN spectrum of independent electrons, raised by that much, where α is 30,000 to 200,000 cm⁻¹. α first reaches 10,000 cm⁻¹ at 4.25 eV and 100,000 cm⁻¹ at 5.00 eV.", "The cells' own indices are 2.082, 2.096, 2.015, 2.124, and those cells' mean density is 5.914 g/cm³."]}, "run_times": ["melt and quench on the learned potential PET-MAD-S 1.6 (with VASP's single points, to correct its pressure), 6 runs (98 to 101 atoms): 9,077 to 11,689 s each on 4 vCPUs (AMD EPYC).", "r²SCAN+rVV10 relaxation in VASP, 6 runs (98 to 101 atoms): 950 to 5,556 s each on 16 vCPUs (AMD EPYC, Intel Xeon).", "r²SCAN response to a field in VASP, 4 runs (98 atoms): 3,193 to 7,136 s each on 16 vCPUs (AMD EPYC).", "r²SCAN response to a field in VASP (again, by damped steps, as the Born charges had missed their sum rule), 4 runs (98 atoms): 2,745 to 5,713 s each on 16 vCPUs (AMD EPYC, Intel Xeon).", "r²SCAN+rVV10 force constants in VASP, 4 runs (98 atoms): 1,238 to 2,287 s each on 16 vCPUs (AMD EPYC, Intel Xeon).", "r²SCAN+rVV10 elastic constants in VASP, with no result: 3,613 s on 16 vCPUs (Intel Xeon).", "HSE06 levels in VASP, 4 runs (98 atoms): 343 to 973 s each on 16 vCPUs (AMD EPYC, Intel Xeon).", "r²SCAN optical spectrum in VASP, 4 runs (98 atoms): 867 to 1,340 s each on 16 vCPUs (AMD EPYC, Intel Xeon).", "r²SCAN+rVV10 elastic constants in VASP, 5 runs (98 to 101 atoms): 3,415 to 7,649 s each on 16 vCPUs (AMD EPYC)."]}